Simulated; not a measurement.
{"formula": "K", "space_group": "Im-3m", "property": "sound speeds, the Debye temperature, and rough estimates of the thermal conductivity", "method": {"name": "Christoffel's equation for sound, starting from the crystal as relaxed in revPBE", "program": "dft", "run_in": "revPBE", "by_quantity": ["Debye temperature, longitudinal speed of sound, transverse speed of sound: revPBE, from the elastic constants"], "in_general": "The elastic constants, from strained cells in the ground state's own method, give the speeds and the Debye temperature. Cahill's model gives the conductivity of a glass, and Slack's formula a rough one for the crystal, with no scattering calculated and the anharmonicity guessed from Poisson's ratio. In our test on 51 measured crystals, with r²SCAN's elastic constants, Slack's was typically off by a factor of 2.6, either way. The ground state's own program gives the stresses. Our own scripts fit the elastic constants to them, and apply the published formulas."}, "values": {"longitudinal_sound_speed_of_a_polycrystal_in_km/s": 2.39, "shear_sound_speed_of_a_polycrystal_in_km/s": 1.18, "Debye_mean_of_the_sound_speeds_in_km/s": 1.23, "highest_sound_speed_in_any_direction_in_km/s": 2.81, "lowest_sound_speed_in_any_direction_in_km/s": 0.62, "acoustic_impedance_of_a_polycrystal_in_MRayl": 1.9, "Debye_temperature_from_the_elastic_constants_in_K": 85, "least_lattice_thermal_conductivity_at_300_K_by_Cahill's_model_in_W/(m_K)": 0.14, "lattice_thermal_conductivity_at_300_K_by_Slack's_formula_in_W/(m_K)": null}, "structure": {"cell": {"a": 5.419}, "sites": [["K", "2a", 0, 0, 0]], "relaxed_in": "revPBE", "starting_structure": "a measured one from the Crystallography Open Database"}, "notes_on_the_results": {"notes": ["Sound, from the elastic constants by the DFT code's revPBE: in a polycrystal 2.39 km/s lengthwise and 1.18 in shear, from a bulk modulus of 3.1 GPa, a shear modulus of 1.1 GPa and a density of 0.82 g/cm³. Its acoustic impedance is 1.9 MRayl.", "The three waves' speeds in km/s are 2.09, 1.74 and 1.74 along a. Over all directions they range from 0.62 to 2.81.", "Debye temperature: 85 K, from a mean speed of 1.23 km/s, which is over the single crystal's directions and weights the slowest waves most.", "Cahill's model gives 0.14 W/(m K) at 300 K for the conductivity that its lattice would have as a glass, which is roughly the least that it could have.", "In revPBE it is a metal, whose electrons carry and scatter heat, so Slack's estimate is left out."]}, "run_times": {"this_calculation": ["revPBE relaxation in a fixed cell for the elastic constants, 2 runs (1 atom, 18×18×18 k-mesh, 1 step): 6 s each on 4 vCPUs (AMD EPYC)."]}}